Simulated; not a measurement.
{"formula": "Rb3CaHg2F9", "space_group": "P-3m1", "property": "refractive index and optical absorption", "method": {"name": "r²SCAN by independent particles, moved to HSE06's gap, without excitons, local fields, phonons or spin–orbit coupling", "program": "dft", "known_error": "In our tests on 54 crystals with direct gaps over 1.2 eV, it missed the refractive index measured below the gap by 3% on average, while Abbe numbers were about a quarter too high, and absorption near the edge was often only half the measured."}, "notes": ["If p, d or f levels of Hg form a band edge, spin–orbit coupling mixes them, which can brighten a weak or forbidden transition, though not one that parity forbids, and can shrink the spread between polarisations.", "The onsets share the error of HSE06's gap. In our tests on 150 semiconductors to which it gave 1 to 4 eV, HSE06 missed the measured gap by 0.3 eV on average, and was up to about 1 eV too narrow in ionic ones.", "The remaining notes are on the crystal's structure and ground state.", "The gap of a halide in r²SCAN is typically 25 to 35% too narrow, by our tests.", "With spin–orbit coupling a gap in r²SCAN is usually too narrow, so it needn't be nearer the real one than the gap without."], "caution": "Some of these results are doubtful; see the notes after them.", "values": {"refractive_index_at_long_wavelengths": 1.54, "electronic_permittivity": 2.38, "refractive_index_at_589_nm": 1.56, "birefringence_at_long_wavelengths": 0.004, "birefringence_at_589_nm": 0.006, "abbe_number": 42, "onset_of_direct_absorption_at_1_per_μm_eV": 4.16, "onset_above_band_gap_eV": 0.2, "onset_of_direct_absorption_at_10_per_μm_eV": 6.02, "direct_absorption_at_589_nm_per_μm": 0, "efficiency_of_an_ideal_solar_cell_0.5_μm_thick_by_direct_absorption_percent": 0.0}, "structure": {"cell": {"a": 6.377, "c": 7.811}, "sites": [["Rb", "1a", 0, 0, 0], ["Rb", "2d", "1/3", "2/3", 0.3217], ["Ca", "1b", 0, 0, 0.5], ["Hg", "2d", "1/3", "2/3", 0.8271], ["F", "3e", 0.5, 0, 0], ["F", "6i", 0.163, 0.837, 0.6644]], "relaxed_in": "r²SCAN", "starting_structure": "a calculated one from the Alexandria database"}, "ground_state": {"method": "r²SCAN", "program": "dft", "energy_above_hull_meV_per_atom": 8, "magnetic_order": "none"}, "notes_on_the_results": {"notes": ["Every transition is moved up by 1.27 eV, which makes the least direct gap 3.96 eV, as in HSE06. That is also its band gap, to within 0.02 eV.", "The transition across r²SCAN's least direct gap, at Γ, is weak: its Kane energy 2|p|²/m is 0.30 eV, as a mean over polarisations (0.46 across c and 0.00 along c). That is summed over the 2 transitions within about 0.03 eV of the lowest. The first transition at that point whose mean Kane energy is 1 eV or more lies 2.03 eV higher.", "Some polarisation reaches 1 per μm at 4.06 eV, and at 5.48 eV all of them do, a spread of 1.41 eV. By axis, it is first reached at 4.06 eV across c and 5.48 eV along c.", "Up to 11 eV, the mean ε₂, smoothed by 0.1 eV, has peaks of 1.6 at 6.6 eV, 1.6 at 7.5 eV and 0.62 at 9.7 eV.", "Spin–orbit coupling, which is left out, narrows the least direct gap by 0.11 eV, and may move the onsets by as much."]}, "run_times": {"this_property": ["HSE06 single point with band energies (15 atoms, 36 k-points, bands at 3 k-points): 27 s on 16 vCPUs (Intel Xeon).", "r²SCAN single point with independent-particle optics (15 atoms, 72 k-points, 130 bands, k·p interpolation between the k-points): 67 s on 4 vCPUs (Intel Xeon).", "r²SCAN single point with independent-particle optics (15 atoms, 72 k-points, 1 k-point for the optics, 32 empty bands): 24 s on 4 vCPUs (Intel Xeon).", "Together these used 13 vCPU-minutes."]}}